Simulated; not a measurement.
{"formula": "BiTeS", "space_group": "C2/m", "property": "optical response and colour of a metal", "method": {"name": "r²SCAN+rVV10", "program": "dft", "known_error": "In our tests on 21 metals, its reflectance near 633 nm missed the measured one by 4 percentage points in the median, but by 19 to 28 in copper, TiN and AuAl₂, and in an earlier test by 38 in VN."}, "notes": ["The spectrum is that of independent particles, without local fields or spin–orbit coupling. The free electrons' damping isn't calculated, but taken as 0.1 eV. The transitions between bands are smeared by 0.1 eV, and their lifetimes, which would smooth peaks and dips, are left out.", "A reflectance is a flat surface's at normal incidence, and the colour is that of its mirror reflection in daylight. They and ε are means over polarisations. The film is free-standing and has that mean ε, and the sunlight is AM1.5G. The sphere is far smaller than the wavelength, and a value for a range is a mean over photon energy. The dip is the lowest clear local minimum from 390 to 750 nm, and its place is only rough."], "caution": "Some of these results are doubtful; see the notes after them.", "structure": {"cell": {"a": 15.27, "b": 4.266, "c": 5.858, "beta": 107}, "sites": [["Bi", "4i", 0.161, 0, 0.2552], ["Te", "4i", 0.4886, 0, 0.7267], ["S", "4i", 0.214, 0, 0.7156]], "relaxed_in": "r²SCAN+rVV10", "starting_structure": "a calculated one from the Alexandria database"}, "values": {"unscreened_plasma_energy_of_free_electrons_eV": null, "polarisation_of_plasmon_and_onset": "none, as they are those of the mean ε", "lowest_plasmon_eV": null, "interband_onset_eV": 0.57, "reflectance_percent": {"450 nm": 45, "550 nm": 40, "633 nm": 41, "650 nm": 41}, "permittivity_at_633_nm": {"ε1": 13, "ε2": 7.4}, "dip_in_reflectance": {"wavelength_nm": 560, "reflectance_percent": 40}, "interband_ε2": {"0.5 eV": 0.09, "0.75 eV": 23, "1 eV": 18, "1.25 eV": 9.5, "1.5 eV": 8.3, "2 eV": 7.5, "3 eV": 21, "5 eV": 7.2}, "colour_CIELAB": {"L*": 70, "a*": 2, "b*": -6, "C*": 6}, "sunlight_absorbed_by_an_opaque_piece_percent": 56, "daylight_through_a_10_nm_film_percent": 33, "width_of_hyperbolic_range_eV": 0.0, "absorption_of_a_small_sphere_in_water_um2_per_um3": {"400 to 700 nm": 8.0, "700 to 1350 nm": 3.1}, "mean_interband_ε2_from_800_to_2500_nm": 13}, "ground_state": {"method": "r²SCAN+rVV10", "program": "dft", "energy_above_hull_meV_per_atom": 53, "magnetic_order": "none"}, "notes_on_the_results": {"notes": ["In this method it is a semimetal, whose few free carriers depend on how the Fermi level is smeared. Their plasma energy comes out about 0.7 eV (1.1 at 4° from c, 0.5 along b and 0.3 nearly perpendicular to the bc plane), which is too rough to count as a value, and the plasmon gets none either.", "Up to 8 eV, the mean ε₂ of the transitions between bands has local peaks of 29 at 0.9 eV and 22 at 3.2 eV. It first reaches 1 at 0.57 eV.", "Between 0.5 and 5 eV, a small sphere of it in water absorbs with its most prominent peak at 2.05 eV, where its cross-section for each volume is 8.1 μm² per μm³ and ε is 1.7 + 8.2i for the polarisation that absorbs most. By 5 eV that cross-section has risen further, to 75. The sphere's plasmon needs ε₁ near −3.5 and a small ε₂.", "From 3.20 eV to 4.35 eV, ε₁ is negative for one polarisation and positive for another, and that is the widest of several such stretches. But to count as hyperbolic it has to be larger in size than ε₂ in both, and no such range is 0.05 eV wide. Within that stretch it comes nearest at 3.69 eV, where ε is −4.9 + 18i along b and 4.4 + 16i at 34° from c.", "The remaining notes are on the crystal's structure and ground state.", "The ground state's bands, in r²SCAN+rVV10, touch or overlap only slightly, and that functional can close a real gap.", "Spin–orbit coupling takes the ground state's density of states at the Fermi level from 0.05 to 0.07 per eV per atom."]}, "run_times": {"this_property": ["r²SCAN+rVV10 single point with independent-particle optics (6 atoms, 360 k-points, 50 empty bands): 17 min on 4 vCPUs (AMD EPYC)."]}}